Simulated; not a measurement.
{"formula": "LaFeTh2N5", "space_group": "I4/mcm", "property": "band gap", "method": {"name": "HSE06, without phonons or spin–orbit coupling", "program": "dft", "known_error": "In our tests on 44 magnetic insulators of 3d metals, HSE06 missed the measured gap, mostly an edge of absorption, by 0.7 eV on average, and was usually too wide."}, "notes": ["Whether the gap is direct is judged in the zone of the magnetic cell, which is twice as large as the crystal's primitive cell and folds its bands.", "HSE06 can open a false gap in a magnetic chalcogenide, pnictide or intermetallic compound of V, Cr, Fe, Co or Ni that is really a metal, or make a real gap far too wide: in one of our tests three times the measured one.", "HSE06 with spin–orbit coupling isn't set up here for magnets.", "Spin–orbit coupling, which is left out, may change this gap.", "The remaining notes are on the crystal's structure and ground state.", "r²SCAN can give a metal moments that are too large, or that the real one lacks, and can choose the wrong order."], "caution": "The crystal's structure or ground state is in some doubt; see the notes after the results.", "values": {"band_gap_eV": 0.37, "gap_type": "indirect", "least_direct_gap_eV": 0.46, "band_gap_with_spin_orbit_eV": null}, "structure": {"cell": {"a": 6.818, "c": 11.271}, "sites": [["La", "4a", 0, 0, 0.25], ["Fe", "4b", 0, 0.5, 0.25], ["Th", "8h", 0.1755, 0.6755, 0], ["N", "4c", 0, 0, 0], ["N", "16l", 0.1431, 0.6431, 0.3585]], "relaxed_in": "r²SCAN", "starting_structure": "a calculated one from the Alexandria database"}, "ground_state": {"method": "r²SCAN", "program": "dft", "energy_above_hull_meV_per_atom": 76, "band_gap_eV": 0.0, "band_gap_with_spin_orbit_eV": 0.0, "magnetic_order": "antiferromagnetic"}, "notes_on_the_results": {"notes": ["The remaining notes are on the crystal's structure and ground state.", "In its magnetic order, a distortion strains the crystal by up to 0.7% and shifts atoms by up to 0.01 Å, which is averaged out in the structure that is given."]}, "run_times": {"this_property": ["HSE06 single point with band energies, 3 runs (36 atoms, 32 k-points, spin-polarised): from 86 s to 3.3 min (both of those: bands at 3 k-points) on 32 vCPUs, summing to 6.9 min.", "PBEsol+U single point, 4 runs (36 atoms, 8 k-points, spin-polarised): 17 to 35 s each on 4 vCPUs, summing to 1.8 min.", "PBEsol+U search for the lowest filling of the orbitals (36 atoms, 8 k-points, spin-polarised, light settings): 4.6 min on 4 vCPUs (AMD EPYC).", "Together these used 4.1 vCPU-hours."]}}